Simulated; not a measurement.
{"material": "amorphous SiO₂/largely crystalline HfO₂ with an oxide layer of 50% Ag and 50% Sr, at 10.9×10¹⁴ cations/cm²", "family": "thinner and thicker dipole layers between amorphous silica and largely crystalline hafnia", "design": {"dopant": "Ag", "codopant": "Sr", "share": 50, "cations": 12}, "added_cations_1e14_per_cm2": {"Ag": 5.44, "Sr": 5.44}, "method": "Learned potentials made this structure. NEP89 quenched the two films, and PET-MAD relaxed them, and then, with every mass set to 25 u, melted the middle of the stack at 5000 K, held it at 3200 K for 4.5 ps, cooled it to 1400 K in 9 ps and then to 100 K, and relaxed it. r²SCAN at 500 eV (PAW, Γ point, dipole correction) then relaxed it for up to 12 steps, towards 0.12 eV/Å. Atoms tagged 0 stayed where the potentials put them, and those tagged 2 moved as one body. The undoped stacks' and crystalline oxides' values were calculated beforehand in the DFT code, with the same PAW files. A threshold shift is the vacuum step of a blank, which is the same stack with a layer of HfO₂, less this stack's. The blank's layer has as many cations as this one. What HSE06 adds to the blank is taken from a blank with eight. No cell was tested for whether bonds still join the silica to the hafnia.", "check_against_measurements": "At this dose the method failed its check. With La, Al and Y, mean shifts from the blank were 0.37 V off, where predicting no shift gives 0.29, though the three came out in the measured order. From the stack with no layer, which wasn't the check's zero, they were 0.20 V off. The measured values were interpolated or scaled from other doses, and the other elements and quantities are unchecked at this one. No measured shift was compared for Ag. Measured with Sr alone, in other stacks: the most negative of five caps of unknown dose (Kirsch et al., Applied Physics Letters, 2008), whose shifts were 0.25 to 0.6 V in size (Sivasubramani et al., VLSI Symposium 2007).", "limits": "There is no silicon channel, gate metal or fixed charge, and the layer was put at the interface by hand. The potentials have no explicit long-range electrostatics. PET-MAD's energies favour large dipoles more than r²SCAN's do, so it probably exaggerates differences between layers. The slab's free faces can set its gap. The melt's height is fixed by an assumed volume for each oxide, which the added thickness mostly repeats.", "note": "This is one small glass. Its step scatters from glass to glass by 0.6 to 1.2 V, depending on the layer, so only the mean of many is a prediction. A state's shares are as the DFT code divides it among the atoms, and another division would give other shares.", "zero_of_the_shifts": "The blank only adds HfO₂ to HfO₂, which should shift nothing, yet its vacuum step lies 0.41 ± 0.05 V from that of the stack with no layer, for an unknown cause. So the zero of these shifts is unsure by about that much, and those from the blank were mostly more negative than the measured ones.", "threshold_shift_of_all_cells_V": {"mean": -1.502, "standard_error": 0.084, "cells": 121, "mean_from_the_stack_with_no_layer": -1.075}, "r2SCAN": {"vacuum_step_hafnia_less_silica_eV": -0.263, "slab_gap_eV": 2.094, "highest_filled_state_shares": {"O": 0.5, "Si": 0.0, "Hf": 0.03, "Sr": 0.0, "Ag": 0.46}, "lowest_empty_state_shares": {"O": 0.38, "Si": 0.01, "Hf": 0.03, "Sr": 0.03, "Ag": 0.54}, "threshold_shift_V": -1.541, "largest_force_left_eV_per_angstrom": 0.112, "dopants": {"Ag": {"effective_coordination_number": 2.91, "oxygen_bond_angstrom": 2.273, "share_of_its_oxygens_on_Si": 0.53, "share_of_its_oxygens_on_Hf": 0.65}, "Sr": {"effective_coordination_number": 4.96, "oxygen_bond_angstrom": 2.524, "share_of_its_oxygens_on_Si": 0.5, "share_of_its_oxygens_on_Hf": 0.58}}, "Si_O_Si_bridges": 40, "oxygens_on_one_Si": 16, "O_O_bonds": 0}, "structure_from_the_learned_potentials": {"cell_angstrom": [10.5, 10.5, 30.0], "elements": "O O Si O O O O Si O O O Si O O O Si O Si Si O O O O O O O Si O Si Si O O O Si O O Si O Si O Si O O O O Si O O Si O Si O O O O Si O O Si O O Si Si O O Si Si O Si Si O O O O Hf O O O O O O O O O Hf Hf O Hf Hf O O Hf O Hf O O O Hf O Hf Hf O O O O O O Hf Hf O O O Hf Hf O O Hf O Hf O O Hf O O O Hf O O O O Hf Hf O Hf O O O Hf O O O O Hf Hf Sr Sr Ag Ag O O O O O O Ag Ag Sr O Ag Sr O Ag O Sr Sr", "tags": "100010011000011001001011001001101010111110011001111100111000010011110011221211122212221211122112112121212221221112121211222212211112221121112121111111111111111111111", "positions_angstrom": [[6.363, 9.231, 9.931], [10.329, 9.98, 5.52], [3.38, 1.358, 6.223], [6.757, 5.049, 8.417], [0.611, 9.391, 10.082], [6.169, 8.656, 5.719], [4.841, 9.188, 7.902], [6.947, 2.325, 11.785], [6.406, 5.387, 16.168], [3.032, 5.545, 5.294], [8.821, 7.913, 5.596], [7.364, 7.682, 6.263], [7.902, 3.769, 6.448], [7.858, 7.304, 10.461], [2.936, 2.086, 10.438], [0.332, 0.782, 6.338], [10.494, 8.426, 7.628], [4.055, 2.107, 9.265], [10.331, 9.633, 8.717], [9.469, 2.91, 8.444], [9.417, 4.413, 10.872], [4.723, 3.605, 9.044], [5.856, 5.522, 10.768], [5.138, 0.931, 9.606], [10.488, 4.592, 6.74], [1.016, 7.548, 5.329], [10.227, 3.531, 9.775], [3.54, 8.05, 5.957], [9.413, 3.357, 6.883], [6.858, 6.573, 11.551], [6.933, 3.117, 10.349], [0.295, 0.471, 7.941], [0.33, 2.248, 10.59], [10.304, 8.426, 5.998], [7.287, 0.776, 11.889], [1.853, 0.997, 5.902], [4.742, 9.401, 16.805], [7.832, 5.701, 12.542], [4.712, 2.88, 13.833], [9.957, 4.646, 13.6], [1.708, 2.138, 11.527], [9.912, 2.078, 6.016], [6.963, 6.157, 5.959], [8.119, 3.049, 12.672], [0.868, 4.575, 9.219], [3.625, 4.202, 6.061], [1.872, 6.428, 7.46], [6.019, 9.581, 15.753], [7.628, 8.457, 9.331], [3.881, 9.301, 10.452], [6.056, 4.315, 9.678], [4.886, 10.037, 18.33], [3.558, 1.579, 7.83], [3.666, 2.724, 5.371], [3.858, 4.252, 13.743], [4.942, 9.804, 9.398], [5.473, 2.613, 12.415], [4.324, 0.111, 5.756], [2.386, 6.914, 5.976], [5.187, 4.408, 6.428], [7.48, 7.823, 7.862], [8.902, 4.46, 12.43], [4.714, 9.126, 6.3], [2.556, 3.998, 7.284], [3.403, 9.98, 16.108], [2.218, 4.493, 13.589], [6.737, 3.79, 16.099], [2.051, 6.068, 13.2], [6.7, 4.818, 6.805], [1.29, 4.928, 7.696], [1.592, 4.014, 15.005], [8.763, 9.627, 9.243], [6.472, 5.778, 24.641], [1.222, 8.532, 22.881], [0.05, 0.641, 17.638], [1.214, 5.804, 22.689], [2.955, 6.908, 20.056], [4.691, 7.748, 17.033], [6.121, 1.636, 20.039], [4.726, 8.533, 22.869], [4.725, 0.558, 22.684], [6.472, 0.527, 24.637], [5.794, 3.024, 14.999], [2.97, 5.779, 24.635], [9.975, 9.651, 23.178], [8.22, 1.814, 24.274], [1.068, 4.818, 18.82], [8.221, 7.063, 24.271], [1.469, 0.495, 20.533], [3.016, 9.702, 21.071], [8.46, 2.557, 20.186], [4.722, 1.816, 24.267], [4.721, 3.282, 22.878], [4.737, 0.173, 20.29], [3.235, 1.521, 20.123], [9.972, 8.216, 24.706], [8.749, 0.39, 18.55], [8.154, 0.584, 20.509], [6.47, 8.219, 24.693], [4.561, 5.81, 20.6], [4.722, 7.068, 24.262], [9.1, 8.59, 13.443], [6.47, 2.968, 24.702], [0.573, 1.963, 19.418], [1.218, 3.279, 22.878], [9.969, 5.774, 24.641], [8.228, 8.528, 22.88], [9.734, 7.358, 17.736], [9.967, 4.398, 23.171], [9.969, 2.966, 24.698], [5.839, 7.132, 19.775], [6.518, 2.996, 17.472], [5.978, 6.511, 17.879], [2.968, 4.4, 23.171], [9.951, 10.188, 21.018], [2.975, 8.218, 24.692], [10.191, 4.18, 15.663], [9.975, 0.526, 24.65], [9.901, 3.676, 19.222], [2.923, 4.546, 21.009], [2.969, 2.968, 24.698], [2.975, 9.651, 23.167], [8.228, 0.552, 22.693], [4.723, 5.803, 22.685], [10.144, 4.628, 21.031], [1.22, 1.815, 24.27], [2.976, 0.527, 24.635], [1.409, 10.202, 18.692], [6.077, 7.567, 12.563], [6.31, 4.62, 21.063], [6.742, 3.471, 19.442], [6.472, 4.4, 23.172], [8.218, 3.275, 22.878], [1.219, 7.065, 24.27], [8.214, 4.82, 18.831], [10.233, 2.846, 17.2], [8.219, 5.803, 22.689], [1.254, 5.901, 20.493], [1.471, 0.9, 12.53], [6.602, 9.792, 21.004], [1.217, 0.556, 22.689], [3.002, 9.174, 13.396], [6.478, 9.651, 23.167], [2.449, 0.196, 14.48], [2.917, 3.308, 18.69], [9.586, 10.431, 11.73], [4.142, 6.911, 13.531], [9.984, 9.825, 14.786], [0.808, 0.677, 15.67], [3.844, 1.536, 14.048], [10.146, 9.094, 17.048], [7.76, 7.458, 17.694], [8.23, 3.601, 15.478], [4.994, 4.832, 18.793], [0.206, 7.184, 13.639], [2.644, 8.432, 18.575], [2.141, 8.126, 11.348], [10.344, 7.178, 19.624], [8.157, 1.423, 14.81], [5.231, 9.972, 12.486], [10.007, 6.029, 16.275], [7.432, 10.379, 17.054], [1.822, 3.538, 12.324], [7.429, 7.405, 14.775], [8.084, 6.863, 20.628]]}, "structure_after_r2SCAN": {"cell_angstrom": [10.5, 10.5, 30.0], "elements": "O O Si O O O O Si O O O Si O O O Si O Si Si O O O O O O O Si O Si Si O O O Si O O Si O Si O Si O O O O Si O O Si O Si O O O O Si O O Si O O Si Si O O Si Si O Si Si O O O O Hf O O O O O O O O O Hf Hf O Hf Hf O O Hf O Hf O O O Hf O Hf Hf O O O O O O Hf Hf O O O Hf Hf O O Hf O Hf O O Hf O O O Hf O O O O Hf Hf O Hf O O O Hf O O O O Hf Hf Sr Sr Ag Ag O O O O O O Ag Ag Sr O Ag Sr O Ag O Sr Sr", "tags": "100010011000011001001011001001101010111110011001111100111000010011110011221211122212221211122112112121212221221112121211222212211112221121112121111111111111111111111", "positions_angstrom": [[6.386, 9.251, 9.915], [10.329, 9.98, 5.52], [3.38, 1.358, 6.223], [6.757, 5.049, 8.417], [0.641, 9.386, 10.064], [6.169, 8.656, 5.719], [4.841, 9.188, 7.902], [6.994, 2.327, 11.645], [6.609, 5.465, 15.855], [3.032, 5.545, 5.294], [8.821, 7.913, 5.596], [7.364, 7.682, 6.263], [7.902, 3.769, 6.448], [7.861, 7.27, 10.406], [2.918, 2.085, 10.368], [0.332, 0.782, 6.338], [10.494, 8.426, 7.628], [4.073, 2.108, 9.25], [10.331, 9.633, 8.717], [9.469, 2.91, 8.444], [9.333, 4.545, 10.717], [4.723, 3.605, 9.044], [5.885, 5.456, 10.767], [5.162, 0.94, 9.584], [10.488, 4.592, 6.74], [1.016, 7.548, 5.329], [10.2, 3.6, 9.74], [3.54, 8.05, 5.957], [9.413, 3.357, 6.883], [6.842, 6.576, 11.507], [7.006, 3.052, 10.182], [0.295, 0.471, 7.941], [0.316, 2.378, 10.617], [10.304, 8.426, 5.998], [7.327, 0.786, 11.874], [1.853, 0.997, 5.902], [4.968, 9.592, 16.455], [7.844, 5.74, 12.518], [4.823, 2.968, 13.648], [10.09, 4.675, 13.334], [1.742, 2.312, 11.469], [9.912, 2.078, 6.016], [6.963, 6.157, 5.959], [8.165, 3.086, 12.502], [0.882, 4.604, 9.213], [3.625, 4.202, 6.061], [1.872, 6.428, 7.46], [6.167, 9.857, 15.339], [7.64, 8.457, 9.328], [3.904, 9.319, 10.444], [6.078, 4.282, 9.655], [5.208, 10.195, 17.961], [3.558, 1.579, 7.83], [3.666, 2.724, 5.371], [4.036, 4.371, 13.616], [4.962, 9.813, 9.393], [5.513, 2.69, 12.202], [4.324, 0.111, 5.756], [2.386, 6.914, 5.976], [5.187, 4.408, 6.428], [7.48, 7.823, 7.862], [8.908, 4.52, 12.296], [4.714, 9.126, 6.3], [2.556, 3.998, 7.284], [3.539, 10.063, 15.863], [2.423, 4.638, 13.451], [6.931, 3.865, 15.817], [2.206, 6.224, 13.188], [6.7, 4.818, 6.805], [1.29, 4.928, 7.696], [1.757, 4.07, 14.813], [8.771, 9.632, 9.236], [6.8, 6.103, 24.264], [1.549, 8.857, 22.503], [0.271, 0.912, 17.392], [1.541, 6.13, 22.312], [3.229, 7.184, 19.607], [4.996, 7.896, 16.523], [6.458, 1.874, 19.766], [5.053, 8.859, 22.491], [5.052, 0.884, 22.306], [6.8, 0.853, 24.259], [5.967, 3.053, 14.763], [3.297, 6.105, 24.257], [10.302, 9.977, 22.8], [8.548, 2.14, 23.896], [1.289, 5.193, 18.4], [8.548, 7.389, 23.893], [1.813, 0.817, 20.176], [3.346, 10.003, 20.689], [8.758, 2.826, 19.807], [5.049, 2.142, 23.89], [5.048, 3.608, 22.501], [5.049, 0.425, 19.905], [3.59, 1.796, 19.678], [10.299, 8.542, 24.328], [8.98, 0.55, 18.22], [8.454, 0.863, 20.176], [6.797, 8.544, 24.315], [4.838, 6.09, 20.227], [5.049, 7.394, 23.885], [9.188, 8.675, 13.258], [6.797, 3.294, 24.324], [0.884, 2.288, 19.116], [1.545, 3.605, 22.5], [10.296, 6.1, 24.264], [8.555, 8.854, 22.503], [9.985, 7.445, 17.422], [10.294, 4.724, 22.793], [10.296, 3.292, 24.321], [6.088, 7.411, 19.35], [6.696, 3.127, 17.217], [6.277, 6.678, 17.52], [3.296, 4.725, 22.793], [10.271, 10.469, 20.651], [3.303, 8.544, 24.314], [10.329, 4.284, 15.372], [10.303, 0.852, 24.272], [10.171, 3.978, 18.895], [3.211, 4.853, 20.62], [3.297, 3.293, 24.32], [3.302, 9.976, 22.789], [8.555, 0.878, 22.315], [5.05, 6.129, 22.308], [10.501, 4.872, 20.673], [1.548, 2.14, 23.892], [3.304, 0.852, 24.257], [1.721, 10.526, 18.352], [6.075, 7.598, 12.457], [6.594, 4.926, 20.69], [7.022, 3.721, 19.131], [6.799, 4.725, 22.795], [8.546, 3.601, 22.5], [1.546, 7.391, 23.892], [8.464, 5.071, 18.407], [10.433, 3.029, 16.946], [8.547, 6.128, 22.311], [1.521, 6.222, 20.127], [1.485, 1.128, 12.521], [6.949, 10.001, 20.622], [1.545, 0.882, 22.311], [2.915, 9.275, 13.256], [6.806, 9.977, 22.79], [2.473, 0.368, 14.287], [3.167, 3.633, 18.3], [9.686, 10.507, 11.69], [3.485, 7.492, 14.692], [9.972, 9.88, 14.734], [0.881, 0.866, 15.437], [3.927, 1.654, 13.899], [10.511, 9.182, 16.851], [8.018, 7.674, 17.266], [8.409, 3.612, 15.212], [5.269, 5.073, 18.449], [0.286, 7.266, 13.592], [2.66, 8.599, 18.104], [2.227, 8.012, 11.272], [10.519, 7.433, 19.353], [8.0, 1.388, 14.416], [5.297, 9.899, 12.485], [10.219, 6.162, 15.896], [7.637, 10.512, 16.741], [2.004, 3.758, 12.131], [7.475, 7.516, 14.508], [8.268, 7.484, 20.348]]}, "run_times": ["melt and quench of 2 cells with the learned potential PET-MAD, 64 runs (165 atoms): 2,866 to 7,043 s each on 4 vCPUs (AMD EPYC, Intel Xeon).", "r²SCAN relaxation, 124 runs (165 atoms): 115 to 1,288 s each on 16 vCPUs (AMD EPYC, Intel Xeon).", "HSE06 single point, 4 runs (165 atoms): 513 to 999 s each on 16 vCPUs (AMD EPYC, Intel Xeon)."]}